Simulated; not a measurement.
{"film": "amorphous InGaZnO₄ of low density (5.53 g/cm³)", "defect": "one H in an oxygen vacancy", "method": "Plane-wave PAW DFT in VASP 6.6.1, with the potentials In_d, Ga_d_GW, Zn, O and H, at 450 eV, in a periodic amorphous cell of about 72 metal atoms, made self-consistent at the one k-point (¼, ¼, ¼). Each run begins with a rough one in PBEsol, which in a charged cell gives a BRMIX warning, as it starts from neutral atoms. Every run is a single point at a structure that r²SCAN relaxed in our DFT code, in a cell that a learned potential had quenched. A defect's structure is a minimum from a search about one site. It needn't be the lowest there, nor its charge the stable one. The cell has one defect for about 100 O, and a uniform background cancels any charge. Its O are matched to the perfect film's by the least movement, which also names any vacant site, and a distance from the defect is from the nearest of that site and its H. r²SCAN and LAK are meta-GGAs, and HSE06 is a screened hybrid. A shift is a core electron's binding energy, as XPS sees it, less its element's mean in the perfect cell. An initial-state shift has no hole, and is that of the depth of r²SCAN's 1s level, for the metals too. A shift with the hole comes from the cost in total energy of taking an electron from one atom's O 1s, In 3d, Ga 2p or Zn 2p shell and out of the cell, while the valence electrons relax, without spin, and the atoms and the other core electrons are held. That cost less the 1s level's depth is set against its mean over eight O, or two atoms of that metal, drawn at random from the perfect cell, and the difference is added to the initial-state shift. A defect's cell is aligned with the perfect one on the levels of the half of the atoms that lie furthest from the defect. The atoms described are any hydroxyl's O, the nearest metal to any H on metal and, where electrons are trapped, the nearby metal or pair of metals whose spheres gain most s electrons in r²SCAN. Beside an H, those must also match the metals that hold the electrons in our DFT code. If that leaves no O or no metal, the most changed one is added, which is that within 4 Å whose 1s level the defect moves most, up or down. In, Ga and Zn count as bonded to O within 2.65, 2.35 and 2.5 Å, and to H within 2.45, 2.2 and 2.25, and H to O within 1.3.", "film's_making": "The film is modelled by 8 cubic, periodic and stoichiometric cells of 168 atoms, with no surface and no hydrogen of their own. A learned potential cooled each from a melt, at 10 K/ps from 1,900 to 700 K, in a swollen box that it then released, which left it less dense, with wider voids. r²SCAN relaxed the cells to zero pressure, though a cube keeps a shear stress of about 1 GPa, and aged them: it put a vacancy (neutral, and +2) or a proton at each O, or a hydride beside each metal atom, relaxed, undid that and relaxed again, and kept any form that was over 0.04 eV lower with no O–O or metal–metal bond. A wider search can still find lower ones. A sputtered or ALD film isn't made so, and its structure may differ.", "known_errors": "An initial-state shift can have the wrong sign beside a defect: in our first 450 or so defects, r²SCAN's hole added 0.4 to 1.0 eV at a hydroxyl, and took 0.3 to 1.0 eV from a metal with trapped electrons, 0.2 ± 0.1 from a hydride's metal and 0.1 ± 0.2 from an O beside a vacancy. Beside a charged defect that was alone, with no free carriers, the shifts would be roughly 0.2 eV higher for each positive charge and lower for each negative one, which can be 100% of them, and that isn't added. The few drawn atoms leave the zero of the shifts with a hole unsure by about 0.04 eV, or 8% of a shift of 0.5 eV. In five defects' cells, a cutoff of 600 eV or four k-points moved r²SCAN's shifts by at most 0.01 eV, or 2% of their mean size. Between gases, such shifts were within about 5% of those of PySCF with all electrons, though each metal had only two or three gases. No larger cell was tried, and no second code has repeated a film.", "lab_check": "Against hydroxyls' measured O 1s shifts in eight crystalline hydroxides and oxyhydroxides, r²SCAN's were 14% (0.16 eV) off on average, mostly too small, which passes our bar of 25%. LAK's and HSE06's were 12% off. In amorphous InGaZnO₄, ZnGa₂O₄ and ZnAl₂O₄, seven separations of O 1s from a metal's line, less the same in that metal's own oxide, were 92% (0.23 eV) off in r²SCAN, which misses that bar, though the sources themselves scatter by 0.1 to 0.3 eV. The shifts of metal–metal bonds in GaSe and InSe had the right sign and were 33% too small, but are too few for a test. No shift at a vacancy or a hydride was checked.", "series": "XPS shifts: single H atoms in oxygen vacancies in amorphous InGaZnO₄ of low density (5.53 g/cm³)", "cell": {"name": "cell 1, site 110", "atoms_with_no_defect": "In24 Ga24 Zn24 O96", "side_Å": 13.11, "film's_density_g/cm³": 5.53}, "charge": "+1", "hydrogen_is": "H on metal", "metals_about_the_vacant_site_in_the_perfect_film": "GaZn2", "atoms_within_4_Å_of_the_defect_or_described_below,_by_their_numbers_in_this_cell,_xyz_in_Å": "the vacant site: -0.05 -0.41 0.05; H 167: 0.00 0.00 0.00; Ga 46: 0.04 -0.23 -1.61; Zn 70: 1.15 -0.13 1.37; O 159: 0.40 -2.23 1.28; Zn 53: -1.58 -2.10 0.93; O 143: -2.48 -0.75 -0.17; O 132: 1.73 0.50 -1.87; O 97: -0.09 -1.93 -2.37; O 129: -1.12 0.84 -2.53; O 107: 0.71 1.75 2.22; Zn 56: 2.70 1.38 -0.45; O 88: 3.06 -0.13 0.82; Zn 48: -3.08 0.39 1.25; O 90: -1.72 -1.49 2.86; Zn 49: -2.87 0.89 -1.68; Ga 33: 0.04 -1.95 3.13; O 112: 1.31 -0.66 3.25; O 89: -2.94 1.99 -0.11; O 155: -2.03 -3.40 -0.42; Zn 52: -0.33 -3.72 -1.46; O 75: 1.92 3.16 -0.22; Ga 42: 0.98 3.32 1.32; In 21: 1.85 -3.73 1.02; Zn 71: -1.07 2.49 2.91", "atoms": [{"line": "O 1s of atom 112", "is": "the most changed O within 4 Å", "neighbours_(and_how_many_O_each_metal_has)": "Ga at 1.82 Å (4 O), Zn at 1.96 Å (4 O), In at 2.05 Å (5 O)", "from_the_defect_Å": 3.49, "in_the_perfect_film": "Ga at 1.90 Å (4 O), Ga at 1.94 Å (5 O), Zn at 1.99 Å (4 O), In at 2.24 Å (6 O)", "moved_from_there_Å": 0.43, "initial-state_shift_in_r²SCAN_eV": -0.21, "of_which_the_change_from_the_perfect_film_eV": -0.6, "shift_with_the_hole_eV": {"r²SCAN": -0.01, "LAK": -0.03, "HSE06": 0.0}}, {"line": "Ga 2p of atom 46", "is": "the nearest metal to an H on metal", "neighbours": "O at 1.83, 1.85 and 1.87 Å; H at 1.63 Å; nearest metal Ga at 3.10 Å", "from_the_defect_Å": 1.63, "in_the_perfect_film": "O at 1.80, 1.83, 1.84 and 1.88 Å; nearest metal Ga at 3.00 Å", "moved_from_there_Å": 0.17, "initial-state_shift_in_r²SCAN_eV": 0.64, "of_which_the_change_from_the_perfect_film_eV": 0.62, "shift_with_the_hole_eV": {"r²SCAN": 0.44, "LAK": 0.48, "HSE06": 0.49}}], "other_atoms_within_4_Å": {"columns": "the atom (and its neighbours), its distance from the defect in Å, its initial-state shift in r²SCAN, and the change in that from the perfect film, in eV", "rows": ["Zn 70 (4 O and 1 H, was 4 O) 1.79 0.74 0.45", "O 159 (InGaZn2, was InGaZn) 2.24 0.39 0.43", "Zn 53 (4 O) 2.44 0.28 0.49", "O 143 (InZn3) 2.46 -0.06 0.34", "O 132 (Ga2Zn) 2.59 0.32 -0.09", "O 97 (Ga2Zn) 2.86 0.58 0.15", "O 129 (Ga2Zn) 2.89 0.44 0.07", "O 107 (InGaZn2) 2.91 0.39 -0.12", "Zn 56 (4 O) 3.06 0.44 0.04", "O 88 (InZn3) 3.17 0.69 -0.08", "Zn 48 (4 O) 3.34 0.46 0.51", "O 90 (InGaZn) 3.44 0.29 0.42", "Zn 49 (4 O) 3.45 0.12 0.33", "Ga 33 (4 O) 3.45 0.23 0.14", "O 89 (GaZn3, was GaZn2) 3.55 0.16 0.52", "O 155 (In2Zn2) 3.62 0.16 0.25", "Zn 52 (4 O) 3.64 0.22 -0.12", "O 75 (InGaZn2) 3.71 0.56 -0.01", "Ga 42 (4 O) 3.71 0.06 0.04", "In 21 (5 O) 3.94 -0.16 -0.33", "Zn 71 (4 O, was 5 O) 3.98 0.27 0.16"]}, "initial-state_shifts_in_r²SCAN_of_the_cell's_95_O": {"mean_change_from_the_perfect_film_of_the_12_within_4_Å_eV": 0.11, "greatest_eV": {"here": 1.09, "at_the_same_sites_in_the_perfect_film": 1.17}, "number_over_+0.8_eV": {"here": 1, "at_the_same_sites_in_the_perfect_film": 2}}, "rough_addition_to_the_shifts_beside_the_defect_if_it_were_alone,_with_no_background_or_free_carriers,_as_a_point_charge_in_the_film's_calculated_static_permittivity_eV": 0.23, "mean_seconds_for_one_hole_on_16_vCPUs,_with_the_last_two_starting_from_r²SCAN's_orbitals": {"the start in PBEsol": 339, "r²SCAN": 534, "LAK": 646, "HSE06": 3607}, "run_times": ["r²SCAN ground state, with core levels and field gradients, in VASP, 2 runs (168 atoms): 472 to 1,008 s each on 16 vCPUs (AMD EPYC, Intel Xeon).", "single points with a core hole in r²SCAN, then LAK, then HSE06, in VASP, 2 runs (168 atoms): 4,785 to 5,471 s each on 16 vCPUs (AMD EPYC).", "LAK ground state, with core levels and field gradients, in VASP (168 atoms): 662 s on 16 vCPUs (Intel Xeon).", "HSE06 ground state, with core levels and field gradients, in VASP (168 atoms): 4,269 s on 16 vCPUs (AMD EPYC)."]}